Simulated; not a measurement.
{"formula": "TlHg2AlCl4", "space_group": "P1", "property": "refractive index and optical absorption", "method": {"name": "r²SCAN+rVV10 by independent particles, moved to HSE06's gap, without excitons, local fields, phonons or spin–orbit coupling", "program": "dft", "known_error": "In our tests on 54 crystals with direct gaps over 1.2 eV, it missed the refractive index measured below the gap by 3% on average, while Abbe numbers were about a quarter too high, and absorption near the edge was often only half the measured."}, "notes": ["If p, d or f levels of Tl and Hg form a band edge, spin–orbit coupling mixes them, which can shrink the spread between polarisations.", "The onsets share the error of HSE06's gap. In our tests on ten halides of Tl or Pb, HSE06 without spin–orbit coupling missed the measured gap by 0.3 eV on average, either way.", "In our tests on five halides of Tl or Pb, HSE06's gap with the coupling was 0.4 to 1.0 eV narrower than the measured one.", "Coordinates of k are in the reciprocal axes of the conventional cell.", "The remaining notes are on the crystal's structure and ground state.", "Without spin–orbit coupling, the gap in r²SCAN+rVV10 of a halide of Tl or Pb is typically about 10% too narrow.", "With spin–orbit coupling a gap in r²SCAN+rVV10 is usually too narrow, so it needn't be nearer the real one than the gap without."], "caution": "Some of these results are doubtful; see the notes after them.", "structure": {"cell": {"a": 5.91, "b": 6.507, "c": 6.348, "alpha": 96.42, "beta": 95.95, "gamma": 108.6}, "sites": [["Tl", "1a", 0, 0, 0], ["Hg", "1a", 0.3062, 0.509, 0.1478], ["Hg", "1a", 0.8594, 0.6277, 0.3089], ["Al", "1a", 0.4838, 0.1145, 0.5719], ["Cl", "1a", 0.5595, 0.0733, 0.2469], ["Cl", "1a", 0.449, -0.1825, 0.7024], ["Cl", "1a", 0.7521, 0.3849, 0.7746], ["Cl", "1a", 1.1479, 0.1777, 0.5518]], "relaxed_in": "r²SCAN+rVV10", "starting_structure": "a calculated one from the Alexandria database"}, "values": {"refractive_index_at_long_wavelengths": 2.23, "electronic_permittivity": 4.97, "refractive_index_at_589_nm": 2.51, "refractive_index_at_589_nm_by_polarisation": {"nearly perpendicular to the ab plane": 2.18, "at 6° from b": 2.43, "nearly perpendicular to the bc plane": 2.87}, "birefringence_at_long_wavelengths": 0.322, "birefringence_at_589_nm": 0.687, "abbe_number": null, "onset_of_direct_absorption_at_1_per_μm_eV": 2.48, "onset_above_band_gap_eV": 0.4, "onset_of_direct_absorption_at_10_per_μm_eV": 2.61, "direct_absorption_at_589_nm_per_μm": 0, "efficiency_of_an_ideal_solar_cell_0.5_μm_thick_by_direct_absorption_percent": 10.4}, "ground_state": {"method": "r²SCAN+rVV10", "program": "dft", "energy_above_hull_meV_per_atom": 74, "magnetic_order": "none"}, "notes_on_the_results": {"notes": ["Every transition is moved up by 0.14 eV, which makes the least direct gap 2.48 eV, as in HSE06. The band gap in HSE06 is 2.07 eV, and without phonons nothing is absorbed between the two.", "The transition across r²SCAN+rVV10's least direct gap, at a point near k = (0.07, 0.34, 0.26), is allowed: its Kane energy 2|p|²/m is 2.57 eV, as a mean over polarisations.", "Some polarisation reaches 1 per μm at 2.48 eV, and at 2.62 eV all of them do, a spread of 0.14 eV. The first polarisation lies at 30° from a and the last at 14° from c, 83° apart.", "Up to 9 eV, the mean ε₂, smoothed by 0.1 eV, has peaks of 4.5 at 2.8 eV, 4.1 at 3.2 eV, 4.2 at 4.7 eV and 5.0 at 5.9 eV.", "The mean index rises by 0.6162 from 656 to 486 nm, for an Abbe number of 2.5, which doesn't count, since the crystal absorbs at or near those wavelengths.", "Sunlight (AM1.5G) offers 13.0 mA/cm² above the band gap of 2.07 eV, of which a film 500 nm thick on a mirror, with no reflection at its front, absorbs 6.4 by direct transitions. With only the radiative loss of a perfect absorber with that gap, a film's efficiency would be 10.4%. With so indirect a gap a real film also absorbs with a phonon's help, as silicon does, and could be far more efficient.", "Spin–orbit coupling, which is left out, narrows the least direct gap by 0.28 eV, and may move the onsets by as much.", "The remaining notes are on the crystal's structure and ground state.", "The crystal's relaxation moved far from the starting structure."]}, "run_times": {"this_property": ["HSE06 single point with band energies (8 atoms, 48 k-points, bands at 6 k-points): 20 s on 16 vCPUs (Intel Xeon).", "r²SCAN+rVV10 single point with independent-particle optics (8 atoms, 96 k-points, 48-point k-mesh for the optics, 83 bands, k·p interpolation between the k-points): 92 s on 4 vCPUs (Intel Xeon).", "r²SCAN+rVV10 single point with independent-particle optics (8 atoms, 96 k-points, 1 k-point for the optics, 16 empty bands): 71 s on 4 vCPUs (Intel Xeon).", "Together these used 16 vCPU-minutes."]}}